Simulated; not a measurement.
{"formula": "Cs2UCl5F", "space_group": "Cm", "property": "magnetic ground state among collinear orders", "method": {"name": "r²SCAN+U (U = 1 eV on uranium)", "program": "dft", "known_error": "On oxides and halides of Ce and uranium we have tested it on only two measured magnets, which are too few to give its error."}, "notes": ["The moments are spins alone, and a site's is that within a sphere whose radius is about 0.4 of its atom's shortest bond.", "A label such as Cl1 counts that element's sites, in the structure's order.", "The values with spin–orbit coupling rest on a further run, with no atom moved and the spins started along c. All the others leave it out. A small change in an actinide's spin doesn't show that the coupling matters little.", "The moments on uranium are the spins alone, without the orbital moment, which opposes the spin and is usually as large or larger. The real moments on uranium, and their order, may be quite different, or they may vanish.", "In our tests on UO₂, CeO₂ and CeF₃, the gap in r²SCAN+U was about 1 to 3 eV too narrow (against the measured gaps in Chen and Kaltsoyannis, J. Phys. Chem. C 126, 11426, 2022; Lukens et al., Chemical Science, 2023; and Itoh et al., Journal of Luminescence, 2009).", "With spin–orbit coupling a gap in r²SCAN+U is usually too narrow, so it needn't be nearer the real one than the gap without."], "caution": "Some of these results are doubtful; see the notes after them.", "values": {"magnetic_order": "ferromagnetic", "kind_of_order_is_decided_in_this_method": false, "net_moment_μB_per_formula_unit": 2.0, "magnetisation_T": 0.077, "site_moments_μB": {"U": 1.6, "Cl1": -0.03}, "with_spin_orbit": {"sizes_of_spin_moments_μB": {"U": 1.49}, "net_spin_moment_μB_per_formula_unit": 1.88}, "without_it_on_the_same_k_points": {"sizes_of_spin_moments_μB": {"U": 1.6}, "net_spin_moment_μB_per_formula_unit": 2.0}, "list_of_orders": [{"order": "spins opposed in half of the U–U pairs at 7.45 Å and none at 7.49 Å", "energy_meV_per_magnetic_atom": -0.2}, {"order": "spins opposed in 3/4 of the U–U pairs at 7.45 Å and 1/4 at 7.49 Å", "energy_meV_per_magnetic_atom": -0.2}, {"order": "spins opposed in all of the U–U pairs at 7.45 Å and none at 7.49 Å", "energy_meV_per_magnetic_atom": 0.0}, {"order": "parallel spins", "energy_meV_per_magnetic_atom": 0}]}, "structure": {"cell": {"a": 12.783, "b": 7.663, "c": 7.822, "beta": 127.35}, "sites": [["Cs", "2a", 0, 0, 0], ["Cs", "2a", 0.4954, 0, 0.4543], ["U", "2a", 0.2459, 0, 0.7098], ["Cl", "2a", 0.5013, 0, 0.0041], ["Cl", "4b", 0.2253, 0.2411, 0.933], ["Cl", "4b", 0.2698, 0.2461, 0.4952], ["F", "2a", 0.0455, 0, 0.4556]], "relaxed_in": "r²SCAN+U (U = 1 eV on uranium)", "starting_structure": "a calculated one from the Alexandria database"}, "ground_state": {"method": "r²SCAN+U", "program": "dft", "energy_above_hull_meV_per_atom": 23}, "notes_on_the_results": {"notes": ["By their coarse meshes of k-points, the list's energies can be several meV off.", "The crystal's relaxation moved far from the starting structure.", "The crystal's relaxation began in space group I4mm with 9 atoms in the primitive cell, and didn't keep that symmetry.", "The magnetic order is undecided, since the lowest states are too close to rank with confidence. One of them has opposed spins and no net moment, and the values are for another. The spins lie 7.5 Å or more apart and hardly couple, so they would be paramagnetic at all but the lowest temperatures.", "This is the lowest state found from eight collinear starts. The list's distances and energies, per U, are from rougher runs with fewer k-points, on the structure relaxed from parallel spins. With the full k-points, and relaxed only where that promised a gain, the best other state (spins opposed in all of the pairs at 7.45 Å and none at 7.49 Å) lies within 0.1 meV per U of it. In the rougher runs, an opposed order at +0.2 meV per U has a gap in r²SCAN+U that is 0.05 eV wider than parallel spins'. The list leaves out further states, from +0.2 up.", "The electrons with a U may settle in several states, and this is the lowest that a search found in this cell. The orbitals with a U have less symmetry than the starting structure, and the atoms were free to follow. An order of f orbitals can distort a crystal far more here than it really does."]}}